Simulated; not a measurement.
{"formula": "Ca2Pd6Zn9", "space_group": "P6/mmm", "property": "orbital make-up of the electronic states", "method": {"name": "r²SCAN, with Löwdin's projections of the states", "program": "our DFT code", "known_error": "In our tests on 61 crystals, our DFT code and VASP agreed within 0.05 eV on a centre and 1 point on a share nine times in ten, but another choice of orbitals often changes a share by 10 to 60% of itself, and typically moves a centre by 0.1 eV, or by 0.3 for an early metal's d and 0.7 for a metal's p."}, "notes": ["Our DFT code projects the states on free atoms' orbitals, made orthogonal by Löwdin's method, and our own script averages over energy, so counts and shares are approximate.", "A shell's centre is the mean energy of the middle 80% of its filled states, over all its element's atoms, and its marks are the means around their 10% and 90% points. Its count includes its share of the bonds, so a formally empty shell has one too.", "In our tests against measurement (in arXiv:1505.05245 and arXiv:2007.11150), r²SCAN put the d states of Zn and Cd 1.6 to 3.2 eV too high.", "Energies are from the Fermi level, and states are counted down to −12 eV, or −17 for Zn 3d. A shell may have gaps between its marks, so its centre is a mean and needn't be a level. Weight in a distant band can pull a mark far out, and the centre too.", "Densities of states are of both spins, and are converged to about 5%, except beside narrow peaks and in dips. Those at the Fermi level are averaged over about 0.1 eV, so beside a steep edge they take in its tail.", "The empty d shell of Ca is projected on for the shares, and not for the counts.", "The d shell of Ca is wide enough to take in part of the neighbours' states, so its weight at the Fermi level can be too high."], "caution": "Some of these results are doubtful; see the notes after them.", "structure": {"cell": {"a": 5.362, "c": 12.313}, "sites": [["Ca", "2e", 0, 0, 0.3282], ["Pd", "2c", "1/3", "2/3", 0], ["Pd", "4h", "1/3", "2/3", 0.33], ["Zn", "3g", 0.5, 0, 0.5], ["Zn", "6i", 0.5, 0, 0.1622]], "relaxed_in": "r²SCAN", "starting_structure": "a calculated one from the Alexandria database"}, "values": {"filled_shells": {"Pd 4d": {"electrons_per_atom": 9.6, "centre_eV": -3.18, "lower_mark_eV": -4.9, "upper_mark_eV": -1.9}, "Zn 3d": {"electrons_per_atom": 10.0, "centre_eV": -7.54, "lower_mark_eV": -8.0, "upper_mark_eV": -7.1}}, "states_at_the_fermi_level_per_eV_per_atom": 0.31, "mean_states_per_eV_per_atom_in_ranges_from_the_fermi_level": {"−1.5 to 0 eV": 0.3, "−0.3 to 0 eV": 0.31, "0 to 0.3 eV": 0.33, "0 to 1.5 eV": 0.4}, "shares_at_the_fermi_level_percent": {"Ca 3d": 16, "Pd 4d": 15, "Zn 3d": 1, "the rest": 68}, "states_at_the_fermi_level_per_eV_per_atom_of_its_element": {"Ca 3d": 0.42, "Pd 4d": 0.13, "Zn 3d": 0.008}}, "ground_state": {"method": "r²SCAN", "program": "our DFT code", "energy_above_hull_meV_per_atom": 103, "magnetic_order": "none"}, "notes_on_the_results": {"notes": ["Within 1.5 eV of the Fermi level the density of states, per eV and atom and averaged over about 0.1 eV, is highest (0.55) at the lower end of that range. Within 1.5 eV of the Fermi level it is lowest (0.23) at −0.40 eV.", "The rest of the states lies in shells that aren't named, such as most elements' outer s, or in no orbital, as between the atoms. At the Fermi level it is so large that the named shells are a poor description. Most metals' empty p shells aren't projected on, so their neighbours' counts and shares take in part of that weight."]}, "run_times": {"this_property": ["Our DFT code, r²SCAN single point with density of states, 2 runs (17 atoms, 192 k-points, 1,176-point k-mesh for the density of states): 43 to 52 s each on 16 vCPUs (Intel Xeon).", "Of these, the runs added for the analysis of the shells (methods run: r²SCAN) used 11 vCPU-minutes.", "Of these, the runs added for the analysis of the Fermi level (methods run: r²SCAN) used 14 vCPU-minutes.", "A calculation may also rest on runs that weren't added for it."]}}